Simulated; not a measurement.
{"formula": "La2Ir4Ge3As", "space_group": "P-4m2", "property": "orbital make-up of the electronic states", "method": {"name": "r²SCAN, with Löwdin's projections of the states", "program": "our DFT code", "known_error": "In our tests on 61 crystals, our DFT code and VASP agreed within 0.05 eV on a centre and 1 point on a share nine times in ten, but another choice of orbitals often changes a share by 10 to 60% of itself, and typically moves a centre by 0.1 eV, or by 0.3 for an early metal's d and 0.7 for a metal's p."}, "notes": ["Our DFT code projects the states on free atoms' orbitals, made orthogonal by Löwdin's method, and our own script averages over energy, so counts and shares are approximate.", "A shell's centre is the mean energy of the middle 80% of its filled states, over all its element's atoms, and its marks are the means around their 10% and 90% points. Its count includes its share of the bonds, so a formally empty shell has one too.", "Energies are from the Fermi level, and states are counted down to −12 eV, or −17 for La 5d, Ge 4s, Ge 4p, As 4s and As 4p. A shell may have gaps between its marks, so its centre is a mean and needn't be a level. Weight in a distant band can pull a mark far out, and the centre too.", "Densities of states are of both spins, and are converged to about 5%, except beside narrow peaks and in dips. Those at the Fermi level are averaged over about 0.1 eV, so beside a steep edge they take in its tail.", "The rest of the states lies in shells that aren't named, such as most elements' outer s, or in no orbital, as between the atoms. Most metals' empty p shells aren't projected on, so their neighbours' counts and shares take in part of that weight.", "The d shell of La is wide enough to take in part of the neighbours' states, so its weight in the filled states and at the Fermi level can be too high.", "The f shell of La is empty in the free atom, so its count is mixed in from other states, and its weight in the filled states and at the Fermi level depends much on the projection.", "These states are calculated without spin–orbit coupling, which would split Ir 5d."], "structure": {"cell": {"a": 4.322, "c": 10.023}, "sites": [["La", "2g", 0, 0.5, 0.2575], ["Ir", "1a", 0, 0, 0], ["Ir", "1b", 0.5, 0.5, 0], ["Ir", "2g", 0, 0.5, 0.6216], ["Ge", "1c", 0.5, 0.5, 0.5], ["Ge", "2g", 0, 0.5, 0.87], ["As", "1d", 0, 0, 0.5]], "relaxed_in": "r²SCAN", "starting_structure": "a calculated one from the Alexandria database"}, "values": {"filled_shells": {"La 5d": {"electrons_per_atom": 2.2, "centre_eV": -2.99, "lower_mark_eV": -8.5, "upper_mark_eV": -0.4}, "La 4f": {"electrons_per_atom": 0.2, "centre_eV": -2.03, "lower_mark_eV": -5.3, "upper_mark_eV": -0.3}, "Ir 5d": {"electrons_per_atom": 8.0, "centre_eV": -3.06, "lower_mark_eV": -5.3, "upper_mark_eV": -1.3}, "Ge 4s": {"electrons_per_atom": 1.4, "centre_eV": -9.46, "lower_mark_eV": -10.5, "upper_mark_eV": -3.9}, "Ge 4p": {"electrons_per_atom": 2.8, "centre_eV": -4.0, "lower_mark_eV": -6.7, "upper_mark_eV": -0.9}, "As 4s": {"electrons_per_atom": 1.5, "centre_eV": -12.1, "lower_mark_eV": -13.0, "upper_mark_eV": -6.0}, "As 4p": {"electrons_per_atom": 3.4, "centre_eV": -4.61, "lower_mark_eV": -7.6, "upper_mark_eV": -0.9}}, "states_at_the_fermi_level_per_eV_per_atom": 0.36, "mean_states_per_eV_per_atom_in_ranges_from_the_fermi_level": {"−1.5 to 0 eV": 0.54, "−0.3 to 0 eV": 0.36, "0 to 0.3 eV": 0.38, "0 to 1.5 eV": 0.45}, "shares_at_the_fermi_level_percent": {"Ir 5d": 32, "La 5d": 28, "Ge 4p": 24, "As 4p": 4, "La 4f": 3, "Ge 4s": 2, "the rest": 6}, "states_at_the_fermi_level_per_eV_per_atom_of_its_element": {"La 5d": 0.5, "La 4f": 0.058, "Ir 5d": 0.28, "Ge 4s": 0.028, "Ge 4p": 0.29, "As 4s": 0.012, "As 4p": 0.13}}, "ground_state": {"method": "r²SCAN", "program": "our DFT code", "energy_above_hull_meV_per_atom": 0, "magnetic_order": "none"}, "notes_on_the_results": {"notes": ["Within 1.5 eV of the Fermi level the density of states, per eV and atom and averaged over about 0.1 eV, is highest (0.72) at −1.25 eV. Within 1.5 eV of the Fermi level it is lowest (0.31) at the upper end of that range."]}, "run_times": {"this_property": ["Our DFT code, r²SCAN single point with density of states (10 atoms, 256 k-points, 1,575-point k-mesh for the density of states): 32 s on 16 vCPUs (AMD EPYC)."]}}